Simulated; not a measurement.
{"step": "Mo(PhEt)2* + O* → Mo(cyclo[C(CHCH3)CHCHCHCHCH])(PhEt)* + OH*", "abbreviations": {"PhEt": "ethylbenzene, C8H10"}, "face": "Mo(321)", "about": "Part of a network of reactions for the thermal atomic layer deposition of Mo on itself. The slab was cut from the crystal at rev-vdW-DF2's lattice (a = 3.149 Å), and is 8.2 Å thick, with its lowest 45% of atoms held. It has narrow (110) terraces, between close-packed steps. In rev-vdW-DF2's tests of this slab with Cl, CO and an adatom, a finer k-mesh than the energies' moved an energy of adsorption by up to 0.02 eV (0.9%), a wider cell (where the site was the same) by 0.010 eV (0.5%), and more held layers by 0.007 eV (0.4%), where the percentages are of those energies' mean size.", "method": "Plane-wave PAW DFT in our DFT code. rev-vdW-DF2 made the structures and vibrations, from starts that learned potentials proposed, and r²SCAN+rVV10, optB88-vdW and RPBE are single points on those structures. optB88-vdW is close kin to rev-vdW-DF2, so their agreement shows little, and RPBE has no dispersion, so it binds large fragments too weakly. A star marks what is adsorbed. Each fragment is alone in its cell on a clean face, where a film that grows is crowded and rough. Energies are electronic, with no zero-point energy unless they say so. The slab is Mo99, with its lowest 45 atoms held, in a cell of 1.67 nm² by 27.5 Å, with a dipole correction. Its k-mesh is 2×2 shifted for structures and 2×2 shifted for energies, which are extrapolated from a Gaussian smearing of 0.2 eV. Each energy had a search for lower electronic states. rev-vdW-DF2's also tested for a magnet, and the other methods have spin only where it found one. Wavenumbers are with the slab held still, so by the reduced mass the stretch of a bond to one of its atoms is too low, by up to about half where that atom is much the lighter. Reactants and products are each at their lowest found, and apart, from runs that aren't among those timed here. For a metal complex that any cycle doses, a whole silane, H2, O2, O3 and N2O, that is only among the forms in which it lands from the gas. Atoms count as bonded within 1.22 times the sum of their covalent radii plus 0.1 Å, and hollows of different stacking aren't told apart.", "search": "The learned potential PET-MAD began 18 scans and 40 guesses with the bonds half made, and refined the lowest, which it also tried at 24 other places. Another learned potential climbed from 32 copies of the lowest tops. DFT tried 4 of the lowest paths, and a lower one may exist. Moves between sites and conformers are taken to be faster than the step. One calculator jumped between all these structures, which is the likely cause of any warning on its trajectory's energy.", "known_errors": ["Against 15 barriers of small molecules on Ru, Rh, Ir and NiAl, derived from measurements (three are those of functionals that match molecular beams, one of them RPBE), the mean absolute error was 0.41 eV (46% of the mean size) in rev-vdW-DF2, 0.50 (55%) in r²SCAN+rVV10, 0.35 (39%) in optB88-vdW and 0.16 (18%) in RPBE. On average rev-vdW-DF2 put the 7 from the gas 0.56 eV (77%) too low, the 5 splittings on the surface 0.29 eV (31%) too low and the 3 recombinations 0.28 eV (22%) too high. In rev-vdW-DF2, 29 differences between them of over 0.2 eV (0.87 on average) were 58% off, and 86% had the right sign. So rev-vdW-DF2 missed our pass mark (0.2 eV and 25%, with differences under 50% off and 85% right in sign). RPBE met it. Trends between faces are barely tested. No measured case had a halogen, a precursor or a large ligand, or was on Mo or a silicide.", "In all 26 whole reactions that were checked against tabulated enthalpies (of metal halides, carbonyls and RuO₄), all four methods put the way from the gaseous precursor to the film too far uphill, by a mean 1.6 to 1.9 eV a molecule (47% to 57% of the mean size). Their spread doesn't show this error, and how it's shared among the steps is unknown.", "A random 162 steps were searched again on PET-MAD alone, about three times as hard and from another seed. In rev-vdW-DF2 its top was over 0.1 eV lower (about 14% of a typical barrier) in 24, and that much higher in 11. Only 10 of the lower ones were converged saddles that lead to the products, and those were at most 0.5 eV lower.", "As a test of the program alone, VASP made r²SCAN+rVV10 single points on the same structures for 1099 steps of smaller fragments without spin. Its barriers differed from our DFT code's by a mean 0.004 eV (0.6% of their mean size), and by at most 0.03."], "outcome": "The top is a saddle that was converged on DFT's forces, with a negative curvature along its mode. DFT relaxations from its two sides gave the structures before and after it. Those could stop at 0.05 eV/Å, so either may be a shelf and no true minimum.", "top_above_the_reactants_eV": {"rev-vdW-DF2": 1.41, "r²SCAN+rVV10": 1.45, "optB88-vdW": 1.4, "RPBE": 1.76, "range": "0.36 eV, 24% of their mean size (0.05 eV without RPBE)"}, "reaction_energy_eV": {"rev-vdW-DF2": 0.02, "r²SCAN+rVV10": -0.09, "optB88-vdW": 0.1, "RPBE": 0.56, "range": "0.65 eV, 338% of their mean size (0.19 eV without RPBE)", "signs": "differ"}, "rates": {"about": "By transition-state theory, at kT/h over the highest in free energy of the top and the two sides, with no tunnelling, diffusion or count of equivalent paths. Where two fragments meet, a constant is per site, and is to be multiplied by both coverages. The adsorbate's atoms vibrate harmonically on a rigid slab, with imaginary modes and those under 50 cm⁻¹ raised to that, which understates the entropy of what is loosely bound.", "°C": [200, 300, 400], "forward": {"rev-vdW-DF2_zero_point_change_to_the_top_eV": -0.15, "rev-vdW-DF2_prefactor_over_the_top_at_300_°C_per_s": "3.0e+12", "log10_rate_constant_per_s": {"rev-vdW-DF2": [-1.0, 1.3, 3.0], "r²SCAN+rVV10": [-1.4, 1.1, 2.8], "optB88-vdW": [-0.9, 1.4, 3.1], "RPBE": [-4.7, -1.7, 0.5], "range": [3.8, 3.1, 2.6], "range_without_RPBE": [0.5, 0.3, 0.3]}}, "backward": {"rev-vdW-DF2_zero_point_change_to_the_top_eV": -0.09, "rev-vdW-DF2_prefactor_over_the_top_at_300_°C_per_s": "2.1e+13", "log10_rate_constant_per_s": {"rev-vdW-DF2": [-0.6, 1.8, 3.6], "r²SCAN+rVV10": [-2.1, 0.6, 2.5], "optB88-vdW": [0.4, 2.7, 4.3], "RPBE": [1.5, 3.6, 5.1], "range": [3.6, 3.0, 2.6], "range_without_RPBE": [2.5, 2.1, 1.8]}}}, "in_rev-vdW-DF2": {"apart": {"Mo(PhEt)2*": "Mo to 6 Mo; C to 1 Mo (×4); C to 2 Mo (×5); H to 1 Mo", "O*": "O to 3 Mo", "Mo(cyclo[C(CHCH3)CHCHCHCHCH])(PhEt)*": "Mo to 6 Mo; C to 2 Mo (×3); C to 1 Mo (×9)", "OH*": "O to 2 Mo"}, "along_the_path": {"before": {"eV_against_the_top_on_the_structures_mesh": -1.35, "parting_C24–H25_Å": 1.1, "forming_H25–O38_Å": 2.21, "bonded": "Mo to 6 Mo; H to 1 Mo; C to 1 Mo (×8); C to 3 Mo; C to 2 Mo; O to 3 Mo"}, "top": {"eV_against_the_top_on_the_structures_mesh": 0.0, "parting_C24–H25_Å": 1.62, "forming_H25–O38_Å": 1.08, "bonded": "Mo to 6 Mo; H to 1 Mo; C to 1 Mo (×7); C to 3 Mo; C to 2 Mo; O to 3 Mo"}, "after": {"eV_against_the_top_on_the_structures_mesh": -0.01, "parting_C24–H25_Å": 1.88, "forming_H25–O38_Å": 1.01, "bonded": "Mo to 6 Mo; H to 1 Mo; C to 1 Mo (×6); C to 3 Mo; C to 2 Mo; O to 3 Mo"}}, "at_the_top": {"bonds_to_the_slab_Å": {"Mo1–Mo(s)": [2.48, 2.51, 2.77, 2.9, 3.06, 3.12], "H8–Mo(s)": [2.12], "C9–Mo(s)": [2.47], "C10–Mo(s)": [2.22], "C12–Mo(s)": [2.51, 2.52, 2.67], "C14–Mo(s)": [2.24], "C16–Mo(s)": [2.49], "C18–Mo(s)": [2.38], "C28–Mo(s)": [2.34], "C30–Mo(s)": [2.2, 2.67], "C32–Mo(s)": [2.68], "O38–Mo(s)": [2.1, 2.19, 2.21]}, "own_bonds_Å": {"C2–C6": 1.54, "C6–H8": 1.14, "C6–C9": 1.51, "C9–C10": 1.43, "C10–C12": 1.45, "Mo1–C14": 2.57, "C12–C14": 1.49, "C14–C16": 1.47, "C9–C18": 1.47, "C16–C18": 1.41, "C20–C24": 1.5, "C24–C27": 1.4, "C27–C28": 1.46, "C28–C30": 1.46, "Mo1–C32": 2.57, "C30–C32": 1.46, "Mo1–C34": 2.19, "C32–C34": 1.43, "Mo1–C36": 2.48, "C27–C36": 1.47, "C34–C36": 1.46}, "bader_charge_e": -2.39, "bader_charges_e": {"Mo1": 0.41, "C2": 0.04, "C6": 0.01, "C9": -0.16, "C10": -0.19, "C12": -0.25, "C14": -0.27, "C16": -0.14, "C18": -0.17, "C20": 0.02, "C24": -0.14, "C27": -0.03, "C28": -0.18, "C30": -0.24, "C32": -0.14, "C34": -0.2, "C36": -0.21, "O38": -1.19}, "work_function_eV": {"clean": 4.46, "with_it": 3.67}, "d_band_centre_of_the_bonded_atoms_when_clean_eV": -0.18, "largest_move_of_a_slab_atom_Å": 0.25, "wavenumbers_cm-1": "378i 52 65 75 81 99 104 110 116 138 146 152 160 190 191 206 211 213 234 246 263 268 304 317 325 399 419 444 445 466 476 498 511 559 561 563 587 598 637 666 704 708 714 736 761 762 806 810 825 834 838 857 865 906 918 940 950 955 964 973 990 995 1022 1031 1055 1064 1069 1083 1087 1107 1143 1185 1216 1242 1259 1263 1281 1292 1300 1331 1345 1354 1355 1364 1370 1372 1395 1413 1422 1430 1432 1442 1447 1450 1770 2460 2740 2756 2800 2869 2913 2946 2954 2987 3011 3013 3021 3026 3041 3044 3050 3064 3067 3071", "structure_Å": "Mo1 0.00 0.00 0.83; C2 2.94 5.94 4.07; H3 3.74 5.19 3.97; H4 2.18 5.54 4.75; H5 3.38 6.84 4.53; C6 2.32 6.28 2.71; H7 1.58 7.09 2.82; H8 3.19 6.71 2.12; C9 1.67 5.09 2.03; C10 0.27 4.88 2.19; H11 -0.34 5.64 2.70; C12 -0.35 3.65 1.73; H13 -1.38 3.48 2.13; C14 0.47 2.41 1.59; H15 0.16 1.61 2.32; C16 1.91 2.65 1.53; H17 2.56 1.78 1.57; C18 2.50 3.92 1.73; H19 3.57 3.95 1.96; C20 3.00 -4.55 3.14; H21 2.38 -5.16 3.82; H22 4.04 -4.66 3.46; H23 2.92 -5.01 2.13; C24 2.60 -3.10 3.12; H25 3.49 -2.36 1.99; H26 3.13 -2.43 3.81; C27 1.35 -2.65 2.67; C28 0.32 -3.55 2.17; H29 0.50 -4.62 2.30; C30 -1.06 -3.11 2.06; H31 -1.87 -3.83 2.34; C32 -1.32 -1.69 2.24; H33 -2.37 -1.38 2.23; C34 -0.35 -0.82 2.82; H35 -0.66 -0.03 3.52; C36 1.04 -1.22 2.72; H37 1.76 -0.61 3.28; O38 3.79 -1.84 1.09; Mo(s) -0.43 -0.60 -1.58; Mo(s) 2.01 0.77 -1.42; Mo(s) -2.43 1.04 -0.73; Mo(s) -0.01 2.38 -0.59; Mo(s) 2.02 -1.26 0.13; Mo(s) -0.26 -2.78 0.04; Mo(s) 2.72 6.77 0.05; Mo(s) 0.27 5.40 0.03; Mo(s) -2.15 4.02 0.02; Mo(s) 2.40 3.75 -0.65; Mo(s) -2.53 -4.10 0.06; Mo(s) 4.15 -3.10 -0.69; Mo(s) 4.65 -0.11 0.04"}}, "notes": ["Whatever has over nine atoms other than H is in a wider cell than the rest. Each energy is taken against its own cell's clean slab."], "doubts": ["Some of these results are doubtful; see the notes after them."], "notes_on_the_results": {"doubts": ["Mo(PhEt)2* has a ring that lies on the slab, and holds its Mo by only one carbon, so it's well on the way to splitting.", "Mo(cyclo[C(CHCH3)CHCHCHCHCH])(PhEt)* has a ring that lies on the slab, and holds its Mo by only one carbon, so it's well on the way to splitting."]}, "run_times": ["a search for a fragment's poses with the learned potential PET-MAD (136 atoms): 2,212 s on 16 vCPUs (Intel Xeon).", "a search for a step's saddles with the learned potential PET-MAD (137 atoms): 3,409 s on 16 vCPUs (AMD EPYC).", "rev-vdW-DF2 search for a saddle and its ends in our DFT code, with the learned potential PET-MAD choosing the steps, 2 runs (137 atoms): 1,025 to 3,638 s each on 16 vCPUs (AMD EPYC).", "rev-vdW-DF2 relaxation of a slab in our DFT code (99 atoms): 82 s on 16 vCPUs (AMD EPYC).", "rev-vdW-DF2 single point on a slab in our DFT code, with a search for lower electronic states, 3 runs (99 to 137 atoms): 55 to 893 s each on 16 vCPUs (AMD EPYC, Intel Xeon).", "r²SCAN+rVV10 single point on a slab in our DFT code, with a search for lower electronic states, 2 runs (99 to 137 atoms): 239 to 307 s each on 16 vCPUs (AMD EPYC).", "optB88-vdW single point on a slab in our DFT code, with a search for lower electronic states, 2 runs (99 to 137 atoms): 97 to 105 s each on 16 vCPUs (AMD EPYC, Intel Xeon).", "RPBE single point on a slab in our DFT code, with a search for lower electronic states, 2 runs (99 to 137 atoms): 40 to 123 s each on 16 vCPUs (AMD EPYC, Intel Xeon).", "searches for saddles and their ends with a learned potential, and not DFT (137 atoms): 73 s on one shared H100.", "rev-vdW-DF2 force constants of an adsorbate by finite differences in our DFT code, 7 runs (137 atoms): 1,115 to 2,959 s each on 16 vCPUs (AMD EPYC, Intel Xeon)."]}